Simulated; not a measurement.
{"formula": "Ca4AuZn3", "space_group": "Pmm2", "property": "plasma frequency and Fermi velocity", "method": {"name": "r²SCAN", "program": "The DFT code and BoltzTraP2 26.3.1", "known_error": "In our tests on 28 metals, its plasma frequencies missed the measured ones by 13% in the median and were mostly too high, most of all in the magnets Fe and FeSn, at 1.7 and 2.6 times the measured."}, "notes": ["BoltzTraP2 interpolated the bands from 1144 irreducible k-points. The sums over the Fermi surface are at 300 K, without spin–orbit coupling. The plasma frequency is Drude's, unscreened. All electrons are taken to have one mean free path λ, which isn't calculated. Correlations that make electrons heavier are left out."], "values": {"plasma_frequency_eV": 4.49, "rms_fermi_velocity_1e5_m_per_s": 5.56, "resistivity_times_mean_free_path_1e-16_ohm_m2": 14.5, "lowest_plasma_frequency_eV": 3.34, "highest_plasma_frequency_eV": 5.48, "resistivity_times_mean_free_path_along_best_axis_1e-16_ohm_m2": 10.2, "resistivity_times_mean_free_path_along_worst_axis_1e-16_ohm_m2": 24.7}, "structure": {"cell": {"a": 4.237, "b": 4.393, "c": 11.143}, "sites": [["Ca", "1a", 0, 0, 0], ["Ca", "1b", 0, 0.5, 0.2941], ["Ca", "1c", 0.5, 0, 0.5078], ["Ca", "1d", 0.5, 0.5, 0.7927], ["Au", "1a", 0, 0, 0.7164], ["Zn", "1b", 0, 0.5, 0.5841], ["Zn", "1c", 0.5, 0, 0.2104], ["Zn", "1d", 0.5, 0.5, 0.0871]], "relaxed_in": "r²SCAN", "starting_structure": "a calculated one from the Alexandria database"}, "ground_state": {"method": "r²SCAN", "program": "dft", "energy_above_hull_meV_per_atom": 20, "magnetic_order": "none"}, "notes_on_the_results": {"notes": ["The plasma frequency is 5.48 eV along b, 4.39 along a and 3.34 along c, with a root mean square of 4.49. On their own k-mesh, these sums have 0.65 states per eV and atom at the Fermi level.", "The resistivity times λ is 10.2 × 10⁻¹⁶ Ω m² along b, 14.8 along a and 24.7 along c, with a harmonic mean of 14.5."]}, "run_times": {"this_property": ["r²SCAN single point with band energies (8 atoms, 240 k-points, bands at 72 k-points): 30 s on 4 vCPUs (AMD EPYC).", "r²SCAN single point with band energies, 6 runs (8 atoms, 240 k-points): from 13 s (bands at 180 k-points) to 32 s (bands at 1,144 k-points) on 16 vCPUs (AMD EPYC), summing to 2.0 min.", "BoltzTraP2, band interpolation and Boltzmann transport, 4 runs (8 atoms, 8 bands): from 6 s (72 irreducible k-points) to 9 s (1,144 irreducible k-points) on 4 vCPUs (Intel Xeon), summing to 27 s.", "Together these used 36 vCPU-minutes."]}}